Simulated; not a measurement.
{"material": "amorphous In₅₇Zn₂₂Sn₁₃Ga₈ oxide", "nominal_atomic_percent": {"Ga": 3.26, "In": 23.22, "O": 59.27, "Sn": 5.3, "Zn": 8.96}, "how_its_cells_were_made": "The learned potential PET-MAD-S 1.6 cooled 6 melts of about 100 atoms (starting temperature 3300 to 3800 K) at 73 to 230 K/ps, with its pressure corrected to DFT's, to 45% of their starting temperature, and then to 300 K in a few ps. VASP, in r²SCAN+rVV10 without spin, then relaxed each glass's atoms and volume at 0 K. Springs kept the hot anions from pairing. So fast a quench leaves more disorder than a real glass has, and the composition may really crystallise or unmix.", "cell": "Number 5 of 6. One cell's values scatter about the glass's.", "atoms_in_the_cell": {"Ga": 3, "In": 23, "O": 58, "Sn": 5, "Zn": 9}, "structure": {"method": "A learned potential's quench, last relaxed in r²SCAN+rVV10 by our DFT code.", "cubic_cell_side_angstrom": 10.881, "positions_angstrom": {"Ga": [[8.67, 5.86, 5.98], [7.38, 0.21, 1.63], [8.92, 2.94, 1.86]], "In": [[2.62, 4.8, 9.1], [2.04, 0.11, 4.05], [10.1, 8.76, 2.0], [9.61, 9.29, 9.37], [0.8, 5.15, 6.01], [7.25, 9.24, 6.08], [4.88, 8.78, 3.78], [3.45, 10.64, 7.05], [8.64, 2.73, 5.7], [3.16, 3.18, 4.87], [6.25, 4.13, 8.25], [3.67, 8.74, 9.57], [1.33, 0.14, 10.37], [6.45, 9.94, 9.87], [0.71, 1.72, 7.6], [5.81, 3.58, 1.81], [4.43, 6.41, 0.78], [10.82, 9.23, 5.75], [0.37, 3.01, 3.92], [1.19, 6.82, 0.48], [4.47, 1.73, 9.51], [8.62, 1.61, 9.29], [1.82, 7.14, 3.66]], "O": [[1.78, 4.9, 4.14], [0.13, 6.87, 2.34], [8.27, 10.75, 10.41], [8.9, 6.61, 4.3], [3.11, 8.66, 7.59], [0.19, 8.85, 0.08], [7.44, 9.29, 8.16], [2.76, 7.35, 1.82], [1.42, 1.93, 0.51], [7.32, 2.1, 1.6], [9.51, 2.24, 7.48], [0.68, 3.67, 8.88], [4.23, 3.62, 8.74], [10.69, 3.71, 2.05], [10.81, 8.69, 7.81], [4.97, 2.62, 3.63], [9.33, 2.04, 3.72], [10.1, 5.82, 7.15], [3.99, 4.64, 2.03], [5.59, 7.97, 9.97], [2.93, 6.8, 10.04], [1.36, 10.82, 6.05], [5.44, 7.32, 2.36], [2.97, 10.04, 0.16], [8.39, 7.6, 9.9], [0.88, 7.36, 5.5], [6.21, 5.27, 0.39], [6.84, 0.07, 3.48], [10.58, 0.43, 9.12], [6.61, 2.22, 9.04], [6.33, 5.03, 3.58], [9.09, 10.51, 2.12], [7.89, 5.2, 9.14], [1.98, 4.66, 0.27], [2.46, 1.02, 8.6], [5.4, 6.08, 7.93], [4.78, 10.65, 8.83], [4.39, 4.66, 5.57], [6.7, 1.99, 5.71], [2.11, 2.06, 3.29], [8.34, 7.44, 1.63], [5.26, 10.03, 5.72], [7.66, 7.23, 6.69], [8.36, 4.76, 1.91], [0.68, 9.44, 3.59], [7.51, 4.42, 6.42], [9.03, 10.22, 5.61], [3.71, 1.28, 5.63], [4.39, 2.06, 0.71], [9.36, 2.8, 10.84], [9.91, 4.33, 4.9], [10.29, 5.54, 10.63], [3.76, 7.25, 4.72], [5.9, 10.33, 0.93], [3.93, 10.56, 3.25], [2.29, 5.86, 7.36], [6.81, 8.32, 4.3], [1.26, 2.98, 5.98]], "Sn": [[8.23, 5.91, 0.22], [7.24, 6.77, 3.16], [5.43, 0.91, 4.59], [0.32, 3.55, 0.05], [6.96, 7.2, 8.55]], "Zn": [[6.09, 3.85, 5.11], [9.91, 5.44, 3.06], [8.78, 0.17, 3.95], [4.38, 5.63, 3.7], [4.17, 0.18, 1.34], [9.86, 4.92, 8.74], [4.06, 6.39, 6.53], [2.84, 3.06, 1.5], [1.45, 7.62, 7.5]]}}, "density": {"method": "The volume that VASP's r²SCAN+rVV10 gave after the learned potential's quench.", "known_error": "It was 4% from the measured density (root mean square) in 45 oxide glasses and dense films.", "g_per_cm3": 6.39}, "thermal_conductivity": {"method": "Calculated by the harmonic theory of Allen and Feldman, in r²SCAN+rVV10 without spin, by our plane-wave PAW DFT code. That relaxed the cell's atoms again at its volume, to 0.003 eV/Å, and found its force constants by perturbation theory, at 500 eV and Γ. They were interpolated to 4×4×4 wavevectors, with the long-ranged forces of the Born charges. A mode's diffusivity sums its couplings to the others by the heat flux, and we gave that sum's delta function a Gaussian's standard deviation of 1 meV, which is four spacings of the lower half of the modes. The modes have Bose–Einstein statistics, and the structure is frozen at every temperature. Anharmonicity, the long free paths of sound waves, any electrons' heat and a film's interfaces are left out.", "known_error": "It usually reads low, and it failed its check on films. For about 55 bulk oxide glasses at room temperature, it gave a median 0.8 of the measured value, and 0.65 to 1.1 for eight in ten. About a quarter of those were measured as diffusivities, which we multiplied by our own heat capacities. For 19 oxide and nitride films the median was 0.8 too, but that range was 0.5 to 1.6, and it predicted the changes between one laboratory's films no better than assuming none. In–Zn and In–Ga–Zn oxides read 0.45 to 0.75, and no oxide of Hf or Zr could be checked. Other temperatures are nearly unchecked, and the cold values can be much lower still, as Si₃N₄'s was at 100 K.", "at_300_k_w_per_m_k": 0.766, "along_x_y_and_z_at_300_k_w_per_m_k": [0.824, 0.729, 0.745], "by_temperature_w_per_m_k": {"100 K": 0.439, "150 K": 0.572, "200 K": 0.662, "250 K": 0.724, "300 K": 0.766, "400 K": 0.816, "500 K": 0.844, "600 K": 0.86}}, "dielectric_response": {"method": "Perturbation theory in r²SCAN+rVV10 by our DFT code, on a shifted 2×2×2 mesh, with the ions' part from the harmonic modes at Γ. One soft mode can dominate that part in a cell.", "known_error": "These weren't themselves checked against measurements. In 356 oxide cells both constants were a median 2% above those of a method in VASP, whose static constant erred by about 25% against measured oxides. That one was 1.6 to 1.8 times too high for five of nine films with much La or Zr, and only 0.4 to 0.6 of the four highest measured constants, those of Nb₂O₅, SrTa₂O₆, LaLuO₃ and a bismuth borate.", "electronic_dielectric_constant": 4.37, "static_dielectric_constant": 15.1, "mean_born_charges_e": {"Ga": 3.05, "In": 3.22, "O": -2.11, "Sn": 3.9, "Zn": 2.15}}, "notes_on_the_results": {"remarks": ["1 of the 6 melts showed Bragg peaks at first, and ended amorphous only when cooled again, faster."]}, "run_times": ["r²SCAN+rVV10 relaxation, perturbation theory with a field and Allen–Feldman sums in our DFT code (98 atoms): 682 s on 16 vCPUs (AMD EPYC)."]}